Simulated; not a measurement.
{"formula": "Sr2Pd(OH)8", "space_group": "P2_1/c", "property": "relaxed structure and formation energy", "method": {"name": "r²SCAN", "program": "dft", "known_error": "On oxides and halides in our tests, it missed measured formation enthalpies by 0.07 eV per atom and volumes by 1% on average. Its competing phases and elements may have used any of our builds. Put on one zero, their energies agreed within 0.13 meV per atom in nine of ten, but about one magnetic run in fifty ended in another state."}, "notes": ["A learned potential took the relaxation's first steps, and DFT finished it. No distortion of lower symmetry was looked for, except any that an order of spins or orbitals brings, so the crystal may be unstable against one.", "The hull is built from a list of measured and predicted phases of these elements, in the same method. Most of those were relaxed by a learned potential and then loosely by DFT, which in a few left the potential's cell as it was.", "In our tests the cohesive energies of 22 transition metals missed by 0.4 eV per atom on average, and a compound carries its elements' errors in proportion.", "The formation energy leaves out zero-point energy, which matters with so much hydrogen.", "A label such as O1 counts that element's sites, in the structure's order.", "Our list of phases has no other structure of this formula, so none was compared.", "In our tests on compounds of Rh, Ir, Pd, Pt or Au with oxygen or a halogen, the gap in r²SCAN was typically 30 to 50% narrower than HSE06's, which may itself be too wide."], "structure": {"cell": {"a": 5.955, "b": 10.986, "c": 5.97, "beta": 113.08}, "sites": [["Sr", "4e", 0.271, 0.1278, 0.6045], ["Pd", "2a", 0, 0, 0], ["O", "4e", 0.0163, 0.1683, 0.8756], ["O", "4e", 0.1187, 0.5616, 0.2506], ["O", "4e", 0.345, 0.0248, 0.2357], ["O", "4e", 0.4428, 0.7304, 0.4746], ["H", "4e", 0.1498, 0.6901, 0.7336], ["H", "4e", 0.2402, 0.6255, 0.3406], ["H", "4e", 0.3653, 0.7381, 0.0774], ["H", "4e", 0.4066, 0.0859, 0.1568]], "relaxed_in": "r²SCAN", "before_relaxation": {"source": "a guess, made by putting other elements into another crystal's structure, and relaxing or resizing it with learned potentials", "space_group": "P2_1/c", "cell": {"a": 5.977, "b": 11.032, "c": 5.975, "beta": 112.92}, "sites": [["Sr", "4e", 0.2656, 0.1286, 0.6019], ["Pd", "2a", 0, 0, 0], ["O", "4e", 0.0129, 0.1682, 0.8718], ["O", "4e", 0.1209, 0.5608, 0.2516], ["O", "4e", 0.3438, 0.0255, 0.2367], ["O", "4e", 0.4468, 0.7282, 0.4702], ["H", "4e", 0.1527, 0.6906, 0.7324], ["H", "4e", 0.2433, 0.6238, 0.3406], ["H", "4e", 0.3736, 0.7411, 0.0768], ["H", "4e", 0.4063, 0.0855, 0.1568]]}}, "values": {"formation_energy_eV_per_atom": -1.489, "energy_above_hull_meV_per_atom": 0, "cohesive_energy_eV_per_atom": 4.07, "band_gap_eV": 2.58, "gap_is_direct": false, "least_direct_gap_eV": 2.6, "density_g_per_cm3": 3.86, "volume_Å3_per_atom": 9.45, "magnetic_order": "none", "dimensions_of_bonding": 3, "is_polar": false, "nearest_neighbours_Å": {"O–H": 0.97, "Pd–O": 2.0, "Sr–O": 2.49}, "neighbours": {"Sr": "8 O at 2.49 to 2.75 Å [distorted SrO₈ triangular dodecahedron]", "Pd": "6 O (4 at 2.00 and 2 at 2.01 Å) [PdO₆ octahedron]", "O1, O2 and O3": "1 H at 0.97 to 1.00 Å, 1 Pd at 2.00 to 2.01 Å and 2 Sr at 2.56 to 2.75 Å", "O4": "1 H at 0.97 Å and 2 Sr at 2.49 and 2.67 Å (Sr–O–Sr 102°)", "H1": "1 O at 0.98 Å, facing 1 O at 1.98 Å (O–H···O 165°)", "H2": "1 O at 1.00 Å, facing 1 O at 1.63 Å (O–H···O 177°)", "H3 and H4": "1 O at 0.97 Å, facing 1 O at 2.12 to 2.23 Å (O–H···O 138 to 173°)"}, "shortest_distances_of_other_pairs_Å": {"Sr–Pd": 3.61}, "lowest_mixture_of_other_formulas": [{"formula": "Sr(OH)2·H2O", "space_group": "Pmc2_1", "share_of_atoms": 0.481, "formation_energy_eV_per_atom": -1.638, "structure_is_from": "the Materials Project"}, {"formula": "Sr(OH)2·8H2O", "space_group": "P4/ncc", "share_of_atoms": 0.291, "formation_energy_eV_per_atom": -1.22, "structure_is_from": "the Materials Project"}, {"formula": "Sr2Pd3O8", "space_group": "C2/m", "share_of_atoms": 0.228, "formation_energy_eV_per_atom": -1.389, "structure_is_from": "Alexandria"}], "energy_above_that_mixture_meV_per_atom": -29}, "notes_on_the_results": {"notes": ["Through its 8 O, Sr shares edges with 4 Sr and 2 Pd, and corners with 2 Pd. Through its 6 O, Pd shares edges with 4 Sr, and corners with 4 Sr.", "The formation energy is relative to fcc Sr (ferromagnetic in r²SCAN, unlike the real metal; the moments lower that metal by about 8 meV per Sr atom), fcc Pd (ferromagnetic in r²SCAN, unlike the real metal; the moments lower that metal by about 10 meV per Pd atom), O₂ molecules and H₂ molecules.", "The relaxed crystal is itself among the listed phases, one built by analogy with a form of Sr₂PtO₈H₈.", "No moments survive from a start with parallel spins.", "The band gap is indirect, from the zone-boundary point k = (0.5, 0, 0) to a point near k = (0.47, 0.05, −0.41). The least direct gap lies at a point near k = (0.52, 0.01, −0.45). Here k is in the reciprocal axes of the conventional cell."]}, "run_times": {"relaxation_and_ground_state": ["The learned potential PET-MAD, first guess at the structure, which DFT may not use (38 atoms): 20 s on 4 vCPUs (AMD EPYC).", "r²SCAN single point, 2 runs (38 atoms): 11 s (126 k-points) and 12 s (32 k-points, spin-polarised) on 16 vCPUs.", "r²SCAN relaxation (38 atoms, 32 k-points, 6 steps): 13 s on 16 vCPUs (Intel Xeon).", "r²SCAN single point with band energies, 3 runs (38 atoms, 32 k-points): from 16 s (bands at 27 k-points) to 23 s (bands at 96 k-points) on 16 vCPUs (Intel Xeon), summing to 61 s.", "Together these used 27 vCPU-minutes."]}}